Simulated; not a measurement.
{"formula": "Li2Tl2Se3S", "space_group": "C2", "property": "band gap", "method": {"name": "HSE06, without phonons or spin–orbit coupling, but for the values that name the coupling", "program": "dft", "known_error": "In our tests on 150 semiconductors to which it gave 1 to 4 eV, HSE06 missed the measured gap by 0.3 eV on average, and was up to about 1 eV too narrow in ionic ones."}, "notes": ["The change that spin–orbit coupling makes to the gap is from HSE06 made self-consistent with it.", "In our tests on 16 gaps under 4 eV, HSE06 with the coupling was 0.2 eV narrower than measured on average, and it can be 1 eV narrower in an ionic crystal."], "structure": {"cell": {"a": 13.206, "b": 5.95, "c": 5.856, "beta": 116.01}, "sites": [["Li", "4c", 0.1175, 0, 0.8524], ["Tl", "4c", 0.1254, 0.4847, 0.3775], ["Se", "2a", 0, 0.7581, 0], ["Se", "4c", 0.2499, 0.7366, 0.7774], ["S", "2b", 0, 0.231, 0.5]], "relaxed_in": "r²SCAN+rVV10", "starting_structure": "a calculated one from the Open Quantum Materials Database"}, "values": {"band_gap_eV": 1.71, "gap_type": "direct", "valence_top_at": "Γ", "conduction_bottom_at": "Γ", "least_direct_gap_eV": 1.71, "band_gap_with_spin_orbit_eV": 1.63, "least_direct_gap_with_spin_orbit_eV": 1.63}, "ground_state": {"method": "r²SCAN+rVV10", "program": "dft", "energy_above_hull_meV_per_atom": 26, "band_gap_eV": 1.21, "band_gap_with_spin_orbit_eV": 1.15, "magnetic_order": "none"}, "run_times": {"this_property": ["HSE06 single point with band energies (8 atoms, 75 k-points, bands at 2 k-points): 31 s on 16 vCPUs (Intel Xeon).", "HSE06 single point (8 atoms, 16 k-points): 10 s on 16 vCPUs (Intel Xeon).", "HSE06+SOC single point (8 atoms, 16 k-points): 21 s on 16 vCPUs (AMD EPYC).", "Together these used 17 vCPU-minutes."]}}